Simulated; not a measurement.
{"formula": "K2CeCdO4", "space_group": "P2/m", "property": "Bader charges", "method": {"name": "r²SCAN, with Bader's analysis of the density", "program": "our DFT code", "known_error": "In our tests on over 100 crystals, our DFT code's and VASP's mean charges of an element differed by 0.01 e in the median, and by about 0.3 e at most, in perchlorates, where our DFT code's match a calculation with all the electrons."}, "notes": ["A Bader charge is not an oxidation state: in a salt it's usually smaller, and in an alloy it also counts how the atoms share the space.", "Our own script averages the atoms' charges, and gives any maximum of the density on a bond between two like atoms of a non-metal or metalloid to those atoms.", "The remaining notes are on the crystal's structure and ground state.", "The gap of an oxide of Zn, Cd, In or tetravalent Sn in r²SCAN is often half the real one."], "values": {"mean_charges_e": {"K": 0.82, "Ce": 2.28, "Cd": 1.23, "O": -1.28}, "mean_basin_volumes_Å3": {"K": 18.4, "Ce": 15.9, "Cd": 15.6, "O": 15.2}}, "structure": {"cell": {"a": 5.881, "b": 3.546, "c": 6.525, "beta": 108.47}, "sites": [["K", "1a", 0, 0, 0], ["K", "1e", 0.5, 0.5, 0], ["Ce", "1f", 0, 0.5, 0.5], ["Cd", "1g", 0.5, 0, 0.5], ["O", "2m", 0.214, 0, 0.6962], ["O", "2n", 0.2534, 0.5, 0.3094]], "relaxed_in": "r²SCAN", "starting_structure": "a calculated one from the Alexandria database"}, "ground_state": {"method": "r²SCAN", "program": "our DFT code", "energy_above_hull_meV_per_atom": 23, "magnetic_order": "none"}, "run_times": {"this_property": ["Our DFT code, r²SCAN single point with Bader charges (8 atoms, 280 k-points): 40 s on 4 vCPUs (Intel Xeon)."]}}